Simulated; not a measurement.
{"formula": "TiTe2", "space_group": "P-3m1", "property": "relaxed structure and ground state", "method": {"name": "BEEF-vdW", "program": "VASP 6.6.1", "in_general": "The crystal is relaxed with density functional theory in VASP, a plane-wave PAW code, using BEEF-vdW, a nonlocal van der Waals functional that was trained on molecules, solids and surfaces, with spin. DFT starts from a learned potential's guess (PET-MAD or PET-OMat) where that lies near the starting structure, and from the starting structure too where the guess goes far. A few collinear magnetic orders are tried wherever a moment survives, and the relaxation keeps the starting symmetry unless such an order lowers it. All this is at 0 K, for perfectly ordered crystals, without zero-point energy, spin–orbit coupling or a Hubbard U. VASP gives the energies, forces and stresses, and our own optimiser moves the atoms and the cell, with the stress corrected for the finite cutoff."}, "structure": {"cell": {"a": 3.801, "c": 6.835}, "sites": [["Ti", "1a", 0, 0, 0], ["Te", "2d", "1/3", "2/3", 0.2523]], "relaxed_in": "BEEF-vdW", "starting_structure": "a measured one from the Crystallography Open Database", "before_relaxation": {"space_group": "P-3m1", "cell": {"a": 3.777, "c": 6.498}, "sites": [["Ti", "1a", 0, 0, 0], ["Te", "2d", "1/3", "2/3", 0.2628]]}}, "values": {"volume_Å3_per_atom": 28.51, "density_g_per_cm3": 5.88, "formation_energy_eV_per_atom": -0.671, "band_gap_eV": 0.0, "magnetic_order": "none"}, "measured": ["Measured at an unlisted temperature: a = 3.777 Å and c = 6.498 Å (Arnaud and Chevreton, Journal of Solid State Chemistry, 1981; COD 1008063). The relaxed volume is 6.5% larger. In the measured cell, the relaxed fractional coordinates put every atom within 0.07 Å of its measured place."], "notes_on_the_results": {"notes": ["Relaxed TiTe₂: space group P-3m1, 3 atoms in the primitive cell, 28.51 Å³ per atom, 5.88 g/cm³", "Neighbours: Ti has 6 Te at 2.79 Å [TiTe₆ octahedron, angles 86 to 94°]. Te has 3 Ti at 2.79 Å. The shortest Ti–Ti distance is 3.80 Å.", "The strongest bonds, judged by their lengths, form layers, and the shortest contact between those is Te–Te at 4.04 Å.", "Formation energy: −0.671 eV per atom, from hcp Ti (space group P6_3/mmc) and trigonal Te (space group P3_121).", "Magnetism: no moments. No lower state came from starting with parallel spins. The first, coarse run had moments, which died in the relaxation.", "Band gap (BEEF-vdW): none, so it is a metal. The density of states at the Fermi level, averaged over about 0.1 eV, is 0.52 per eV per atom."]}, "run_times": {"this_calculation": ["VASP, BEEF-vdW single point, 3 runs (3 atoms, light settings): from 33 s (375 k-points) to 74 s (375 k-points, spin-polarised) on 16 vCPUs, summing to 2.7 min.", "The learned potential PET-OMat, finite-difference Hessian to precondition DFT's relaxation, 3 runs (3 atoms): 12 to 13 s each on 4 vCPUs (AMD EPYC), summing to 37 s.", "VASP, BEEF-vdW relaxation, 3 runs (3 atoms, 4 steps): from 2.7 min to 4.3 min (both of those: 288 k-points, spin-polarised) on 16 vCPUs, summing to 10 min.", "VASP, BEEF-vdW single point with band energies (3 atoms, 600 k-points, bands at 161 k-points): 65 s on 16 vCPUs (AMD EPYC).", "Together these used 3.8 vCPU-hours."]}}